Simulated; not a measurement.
{"material": "amorphous SiO₂/largely crystalline HfO₂ with an oxide layer of 50% In and 50% Nd", "family": "dipole layers between amorphous silica and largely crystalline hafnia", "design": {"dopant": "Nd", "codopant": "In", "share": 50}, "added_cations_1e14_per_cm2": {"In": 3.63, "Nd": 3.63}, "method": "Learned potentials made this structure. NEP89 quenched the two films, and PET-MAD relaxed them, and then, with every mass set to 25 u, melted the middle of the stack at 5000 K, held it at 3200 K for 4.5 ps, cooled it to 1400 K in 9 ps and then to 100 K, and relaxed it. r²SCAN in our DFT code at 500 eV (PAW, Γ point, dipole correction) then relaxed it for up to 12 steps, towards 0.12 eV/Å. Atoms tagged 0 stayed where the potentials put them, and those tagged 2 moved as one body. The undoped stacks' and crystalline oxides' values were calculated beforehand in our DFT code, with the same PAW files. A threshold shift is the vacuum step of a blank, which is the same stack with a layer of HfO₂, less this stack's. The learned potential is poor for open 4f shells, so it melted La in place of Nd, and only the DFT relaxation tells the two apart. There Nd is trivalent, with its 4f electrons held in the core, so their levels are left out of the gap.", "check_against_measurements": "This method missed its check: for six elements, differences between mean shifts were 0.32 V off, where 0.25 was allowed and predicting no change gives 0.44. That supports a large change's direction, and not its size. The other quantities are unchecked. No measured shift was compared for In. No measured shift was compared for Nd.", "limits": "There is no silicon channel, gate metal or fixed charge, and the layer was put at the interface by hand. The potentials have no explicit long-range electrostatics. PET-MAD's energies favour large dipoles more than r²SCAN's do, so it probably exaggerates differences between layers. The slab's free faces can set its gap. The melt's height is fixed by an assumed volume for each oxide, which the added thickness mostly repeats.", "note": "This is one small glass. Its step scatters from glass to glass by 0.6 to 1.2 V, depending on the layer, so only the mean of many is a prediction. A state's shares are as our DFT code divides it among the atoms, and another division would give other shares.", "caution": "Some of these results are doubtful; see the notes after them.", "zero_of_the_shifts": "The blank only adds HfO₂ to HfO₂, which should shift nothing, yet its vacuum step lies 0.26 ± 0.05 V from that of the stack with no layer, for an unknown cause. So the zero of these shifts is unsure by about that much, and those from the blank were mostly more negative than the measured ones.", "threshold_shift_of_all_cells_V": {"mean": -0.443, "standard_error": 0.072, "cells": 127, "mean_from_the_stack_with_no_layer": -0.181}, "r2SCAN": {"vacuum_step_hafnia_less_silica_eV": -0.987, "slab_gap_eV": 3.27, "highest_filled_state_shares": {"O": 0.96, "Si": 0.0, "Hf": 0.04, "In": 0.0, "Nd": 0.0}, "lowest_empty_state_shares": {"O": 0.56, "Si": 0.02, "Hf": 0.03, "In": 0.31, "Nd": 0.07}, "threshold_shift_V": -0.441, "largest_force_left_eV_per_angstrom": 0.046, "dopants": {"In": {"effective_coordination_number": 4.22, "oxygen_bond_angstrom": 2.088, "share_of_its_oxygens_on_Si": 0.2, "share_of_its_oxygens_on_Hf": 0.6}, "Nd": {"effective_coordination_number": 6.06, "oxygen_bond_angstrom": 2.416, "share_of_its_oxygens_on_Si": 0.24, "share_of_its_oxygens_on_Hf": 0.62}}, "Si_O_Si_bridges": 45, "oxygens_on_one_Si": 6, "O_O_bonds": 0}, "structure_from_the_learned_potentials": {"cell_angstrom": [10.5, 10.5, 29.0], "elements": "O Si Si Si O O O Si O O O Si Si O Si O Si Si Si O Si O O Si O O O Si Si O O O O O Si O O Si O O Si O O O O Si O O Si O O O O Si O Si O O O Si Si O O Si O O O O O O O O O O O O O O O Hf O O O Hf O O O Hf O O Hf O Hf O O O O Hf O O O Hf O O Hf O O Hf Hf Hf O O O Hf O Hf O O O O O Hf Hf Hf Hf O O O Hf Hf O O Hf O O O Hf Hf Hf O Hf O O O In O O O Nd O O O O Nd Nd O O O In O In O In Nd", "tags": "00111100000110111001000110100110001110100111110011010100111110001101111012212111111212121221211121122221122121122121221212122111122212221121222111111111111111111111", "positions_angstrom": [[3.377, 3.662, 5.801], [4.443, 4.417, 6.784], [7.298, 6.778, 8.864], [1.208, 2.06, 13.171], [7.758, 7.104, 12.668], [1.636, 6.328, 11.935], [4.053, 10.207, 8.249], [3.452, 9.07, 7.246], [10.32, 10.194, 5.614], [0.429, 7.787, 6.897], [9.6, 4.135, 7.112], [3.635, 8.841, 12.265], [4.724, 10.328, 9.732], [0.727, 4.237, 5.157], [5.223, 3.843, 12.392], [4.52, 9.282, 10.954], [0.996, 7.746, 11.358], [1.226, 7.245, 8.246], [0.24, 4.218, 8.231], [3.837, 4.687, 12.768], [5.361, 7.169, 6.729], [0.87, 9.965, 8.069], [9.397, 2.346, 5.123], [8.578, 8.508, 12.515], [0.974, 1.196, 9.821], [4.699, 8.564, 6.342], [8.715, 2.371, 11.507], [9.644, 3.925, 5.525], [10.428, 0.563, 8.744], [2.07, 8.892, 11.773], [9.049, 0.07, 9.39], [4.219, 6.012, 6.662], [7.773, 5.666, 7.756], [6.551, 6.678, 5.737], [2.361, 1.665, 10.535], [5.099, 3.534, 10.791], [10.207, 3.77, 9.702], [0.819, 9.331, 6.569], [5.411, 2.526, 13.327], [2.749, 7.837, 8.084], [1.814, 3.294, 6.003], [8.113, 8.178, 9.1], [2.159, 1.31, 12.107], [2.154, 2.614, 14.392], [6.543, 4.789, 12.57], [3.242, 5.959, 11.908], [6.019, 4.172, 6.392], [0.948, 5.666, 8.342], [7.798, 9.636, 9.782], [6.354, 10.352, 9.487], [9.992, 1.498, 7.491], [10.102, 8.114, 12.107], [1.41, 1.772, 5.593], [3.857, 4.084, 9.882], [2.364, 9.515, 6.118], [7.235, 5.285, 6.247], [3.889, 9.586, 13.669], [3.849, 1.116, 10.196], [0.748, 7.727, 9.754], [9.753, 3.577, 11.274], [7.625, 5.719, 11.808], [4.112, 3.984, 8.309], [5.928, 7.349, 8.257], [10.37, 1.303, 5.909], [7.135, 6.048, 10.293], [2.518, 3.254, 10.27], [1.483, 3.366, 7.601], [7.872, 9.463, 11.391], [4.021, 7.26, 12.458], [9.069, 4.995, 11.734], [3.593, 5.623, 10.347], [8.346, 4.826, 5.13], [5.149, 3.972, 19.711], [3.362, 5.334, 22.059], [10.361, 0.082, 22.056], [8.588, 1.463, 20.144], [6.86, 7.861, 21.869], [8.643, 0.127, 16.327], [5.198, 1.452, 20.166], [3.378, 8.044, 19.677], [1.314, 5.074, 16.363], [1.536, 1.455, 20.162], [4.809, 0.473, 16.055], [10.362, 3.86, 23.445], [5.062, 9.291, 19.826], [8.61, 2.566, 23.816], [7.224, 4.236, 17.979], [1.611, 1.196, 22.339], [6.837, 1.605, 18.115], [5.11, 7.818, 23.824], [3.362, 3.858, 23.442], [10.362, 6.763, 18.206], [5.113, 1.195, 22.339], [7.22, 6.911, 18.034], [3.392, 9.493, 17.888], [8.574, 4.041, 20.131], [3.36, 2.607, 21.855], [8.656, 0.198, 18.424], [8.609, 9.22, 19.872], [1.615, 5.006, 23.876], [3.361, 0.08, 22.053], [8.611, 6.452, 22.356], [1.61, 2.566, 23.81], [10.246, 4.207, 18.209], [1.577, 5.371, 18.551], [8.612, 10.262, 23.873], [10.362, 5.336, 22.063], [6.817, 8.11, 19.691], [10.36, 9.115, 23.451], [1.647, 0.257, 18.431], [1.554, 3.985, 20.067], [5.111, 2.564, 23.811], [10.354, 2.611, 21.858], [8.671, 5.499, 18.686], [5.112, 5.005, 23.874], [10.419, 8.165, 19.735], [10.352, 7.862, 21.87], [8.609, 7.819, 23.831], [10.408, 9.545, 18.135], [6.86, 2.609, 21.856], [1.769, 8.545, 15.456], [8.611, 1.199, 22.341], [6.846, 2.917, 19.766], [5.114, 6.447, 22.352], [6.863, 3.858, 23.444], [6.835, 9.564, 18.074], [5.139, 6.792, 20.076], [9.534, 7.946, 15.608], [5.069, 0.281, 18.426], [3.361, 9.114, 23.448], [6.863, 5.334, 22.061], [1.612, 10.261, 23.87], [10.32, 2.854, 19.813], [5.11, 10.261, 23.871], [1.609, 7.819, 23.823], [8.613, 5.007, 23.877], [3.678, 9.238, 15.711], [3.371, 2.921, 19.735], [6.862, 9.113, 23.45], [1.569, 6.71, 20.222], [1.612, 6.448, 22.353], [6.862, 0.081, 22.056], [3.359, 7.859, 21.868], [8.615, 6.74, 20.25], [4.1, 2.176, 14.982], [3.103, 4.135, 18.116], [5.035, 7.897, 15.972], [0.478, 3.296, 12.357], [4.998, 5.467, 17.743], [8.597, 2.848, 15.186], [3.042, 6.798, 18.128], [10.319, 1.607, 18.196], [1.482, 0.649, 16.396], [8.147, 1.367, 13.389], [7.322, 8.551, 15.95], [1.695, 9.234, 19.874], [3.38, 1.487, 18.331], [8.386, 9.469, 13.797], [0.006, 9.891, 15.538], [0.044, 1.149, 13.899], [7.013, 2.855, 16.411], [5.145, 3.578, 16.086], [0.685, 6.909, 16.026], [0.34, 2.849, 16.154]]}, "structure_after_r2SCAN": {"cell_angstrom": [10.5, 10.5, 29.0], "elements": "O Si Si Si O O O Si O O O Si Si O Si O Si Si Si O Si O O Si O O O Si Si O O O O O Si O O Si O O Si O O O O Si O O Si O O O O Si O Si O O O Si Si O O Si O O O O O O O O O O O O O O O Hf O O O Hf O O O Hf O O Hf O Hf O O O O Hf O O O Hf O O Hf O O Hf Hf Hf O O O Hf O Hf O O O O O Hf Hf Hf Hf O O O Hf Hf O O Hf O O O Hf Hf Hf O Hf O O O In O O O Nd O O O O Nd Nd O O O In O In O In Nd", "tags": "00111100000110111001000110100110001110100111110011010100111110001101111012212111111212121221211121122221122121122121221212122111122212221121222111111111111111111111", "positions_angstrom": [[3.377, 3.662, 5.801], [4.443, 4.417, 6.784], [7.369, 6.88, 8.77], [1.193, 2.262, 13.005], [7.891, 7.204, 12.779], [1.63, 6.512, 11.973], [4.053, 10.207, 8.249], [3.452, 9.07, 7.246], [10.32, 10.194, 5.614], [0.429, 7.787, 6.897], [9.6, 4.135, 7.112], [3.688, 8.968, 12.105], [4.795, 10.426, 9.658], [0.727, 4.237, 5.157], [5.272, 4.041, 12.348], [4.646, 9.359, 10.851], [0.996, 7.901, 11.314], [1.226, 7.245, 8.246], [0.24, 4.218, 8.231], [3.87, 4.848, 12.735], [5.361, 7.169, 6.729], [0.87, 9.965, 8.069], [9.397, 2.346, 5.123], [8.543, 8.653, 12.384], [1.009, 1.231, 9.769], [4.699, 8.564, 6.342], [8.619, 2.561, 11.481], [9.644, 3.925, 5.525], [10.428, 0.563, 8.744], [2.138, 9.029, 11.567], [9.077, 0.12, 9.457], [4.219, 6.012, 6.662], [7.773, 5.666, 7.756], [6.551, 6.678, 5.737], [2.392, 1.718, 10.473], [5.113, 3.686, 10.764], [10.142, 3.792, 9.651], [0.819, 9.331, 6.569], [5.508, 2.749, 13.309], [2.749, 7.837, 8.084], [1.814, 3.294, 6.003], [8.166, 8.312, 8.672], [2.168, 1.408, 12.054], [2.098, 2.971, 14.167], [6.564, 5.014, 12.497], [3.226, 6.094, 11.874], [6.019, 4.172, 6.392], [0.948, 5.666, 8.342], [7.802, 9.643, 9.568], [6.404, 10.464, 9.315], [9.992, 1.498, 7.491], [10.136, 8.386, 12.08], [1.41, 1.772, 5.593], [3.838, 4.172, 9.869], [2.364, 9.515, 6.118], [7.235, 5.285, 6.247], [3.937, 9.802, 13.446], [3.898, 1.196, 10.147], [0.694, 7.746, 9.729], [9.695, 3.706, 11.213], [7.701, 5.916, 11.793], [4.112, 3.984, 8.309], [5.928, 7.349, 8.257], [10.37, 1.303, 5.909], [7.294, 6.345, 10.284], [2.52, 3.313, 10.241], [1.483, 3.366, 7.601], [7.748, 9.121, 11.068], [4.04, 7.394, 12.37], [9.117, 5.159, 11.682], [3.512, 5.71, 10.309], [8.346, 4.826, 5.13], [5.08, 4.538, 19.221], [3.29, 5.896, 21.558], [10.288, 0.646, 21.554], [8.509, 2.022, 19.648], [6.788, 8.424, 21.367], [8.524, 0.597, 15.84], [5.131, 2.026, 19.676], [3.306, 8.582, 19.2], [1.249, 5.524, 15.849], [1.483, 2.024, 19.674], [4.778, 0.785, 15.739], [10.29, 4.422, 22.943], [5.008, 9.838, 19.396], [8.538, 3.129, 23.315], [7.134, 4.829, 17.505], [1.539, 1.759, 21.837], [6.783, 2.158, 17.623], [5.038, 8.381, 23.323], [3.29, 4.421, 22.94], [10.301, 7.291, 17.696], [5.041, 1.758, 21.837], [7.197, 7.473, 17.531], [3.317, 10.003, 17.533], [8.507, 4.603, 19.641], [3.288, 3.17, 21.354], [8.57, 0.752, 17.952], [8.552, 9.78, 19.383], [1.543, 5.569, 23.374], [3.289, 0.643, 21.551], [8.539, 7.014, 21.854], [1.538, 3.128, 23.308], [10.169, 4.735, 17.704], [1.518, 5.912, 18.049], [8.539, 10.825, 23.371], [10.29, 5.898, 21.562], [6.752, 8.656, 19.212], [10.288, 9.678, 22.95], [1.604, 0.792, 18.01], [1.477, 4.541, 19.564], [5.039, 3.128, 23.309], [10.282, 3.174, 21.356], [8.614, 6.05, 18.194], [5.04, 5.568, 23.373], [10.348, 8.696, 19.235], [10.28, 8.425, 21.368], [8.536, 8.382, 23.329], [10.342, 10.078, 17.637], [6.788, 3.172, 21.355], [1.71, 8.938, 15.126], [8.538, 1.762, 21.84], [6.771, 3.486, 19.274], [5.041, 7.01, 21.851], [6.79, 4.421, 22.942], [6.764, 10.098, 17.628], [5.077, 7.333, 19.545], [9.439, 8.43, 15.15], [5.023, 0.806, 17.986], [3.289, 9.677, 22.946], [6.791, 5.897, 21.559], [1.54, 10.824, 23.368], [10.244, 3.41, 19.319], [5.038, 10.824, 23.369], [1.536, 8.382, 23.321], [8.541, 5.57, 23.375], [3.627, 9.525, 15.447], [3.313, 3.484, 19.231], [6.789, 9.676, 22.949], [1.497, 7.253, 19.72], [1.539, 7.011, 21.851], [6.79, 0.644, 21.554], [3.287, 8.422, 21.366], [8.551, 7.299, 19.75], [3.981, 2.546, 14.891], [3.043, 4.692, 17.624], [5.002, 8.199, 15.738], [0.493, 3.47, 12.176], [4.923, 6.046, 17.288], [8.602, 3.372, 14.872], [2.97, 7.348, 17.633], [10.245, 2.132, 17.719], [1.481, 1.135, 16.008], [8.046, 1.646, 13.384], [7.24, 9.0, 15.6], [1.599, 9.774, 19.43], [3.336, 2.042, 17.816], [8.116, 9.806, 13.425], [-0.007, 10.322, 15.282], [-0.03, 1.427, 13.707], [6.926, 3.482, 15.945], [5.02, 4.098, 15.765], [0.526, 7.29, 15.434], [0.272, 3.348, 15.751]]}, "notes_on_the_results": {"known_limit": "Where our DFT code holds a lanthanide's 4f shell in the core, it uses pslibrary's PAW files with an added f projector. That projector was set by agreement with VASP, so a repeat in VASP isn't wholly independent. "}, "run_times": ["melt and quench of 2 cells with the learned potential PET-MAD, 64 runs (164 atoms): 2,757 to 4,960 s each on 4 vCPUs (AMD EPYC, Intel Xeon).", "r²SCAN relaxation in our DFT code, 127 runs (164 atoms): 118 to 1,465 s each on 16 vCPUs (AMD EPYC, Intel Xeon).", "HSE06 single point in our DFT code, 4 runs (164 atoms): 840 to 1,235 s each on 16 vCPUs (Intel Xeon)."]}